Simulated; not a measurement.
{"formula": "HfTi2Si2", "space_group": "P4/mbm", "property": "Bader charges", "method": {"name": "r²SCAN, with Bader's analysis of the density", "program": "our DFT code", "known_error": "In our tests on over 100 crystals, our DFT code's and VASP's mean charges of an element differed by 0.01 e in the median, and by about 0.3 e at most, in perchlorates, where our DFT code's match a calculation with all the electrons."}, "notes": ["A Bader charge is not an oxidation state: in a salt it's usually smaller, and in an alloy it also counts how the atoms share the space.", "Our own script averages the atoms' charges, and gives any maximum of the density on a bond between two like atoms of a non-metal or metalloid to those atoms.", "Electrons between the atoms, as in an electride, count as an atom's unless the density has a maximum there.", "The values leave out spin–orbit coupling."], "structure": {"cell": {"a": 6.879, "c": 3.387}, "sites": [["Hf", "2a", 0, 0, 0], ["Ti", "4h", 0.1718, 0.6718, 0.5], ["Si", "4g", 0.3762, 0.8762, 0]], "relaxed_in": "r²SCAN", "starting_structure": "a calculated one from the Open Quantum Materials Database"}, "values": {"mean_charges_e": {"Hf": 0.86, "Ti": 1.15, "Si": -1.58}, "mean_basin_volumes_Å3": {"Hf": 17.2, "Ti": 11.2, "Si": 20.3}}, "ground_state": {"method": "r²SCAN", "program": "our DFT code", "energy_above_hull_meV_per_atom": 83, "magnetic_order": "none"}, "run_times": {"this_property": ["Our DFT code, r²SCAN single point with Bader charges (10 atoms, 500 k-points): 28 s on 4 vCPUs (AMD EPYC)."]}}